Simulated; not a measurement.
{"formula": "Co2VS3", "space_group": "P2_1/m", "property": "one free layer's structure and bands, and the energy to peel it off the crystal", "method": {"name": "r²SCAN+rVV10, with HSE06 for the gap that is marked so", "program": "dft", "known_error": "Layers with moments or a Hubbard U are all but untested against measurement, and in our tests of r²SCAN+rVV10 on others its exfoliation energies lay within the wide scatter of measurements for three crystals and 35% under the one measurement for a fourth, the gaps of 11 monolayers were on average a fifth narrower than tunnelling spectra give on a substrate (which itself narrows them), and the ionisation energies of three dichalcogenides were within 0.15 eV of the usual values on a substrate, so that with the narrow gaps their affinities came out 0.4 to 0.6 eV too large, while wide-gap BN's ionisation energy was 1.5 eV too small. Those tests were all without HSE06."}, "notes": ["Those differ slightly, which adds to the error of any difference between the runs, and can by itself fail a check.", "The gap is called direct or indirect in the zone of the layer's magnetic cell.", "The layer's values leave out spin–orbit coupling.", "The free layer keeps the order of spins that it has within the crystal, and no other was tried.", "The shortest contact between the crystal's layers is S–S.", "The layer was relaxed with about 14 Å of vacuum between its images, keeping its symmetry, and wasn't tested for distortions or unstable vibrations. Its cell is converged to about 0.3% by its stress, with any steps made between relaxations in fixed cells.", "The space group and the ground state are the bulk crystal's, as are the sizes of the errors in the later notes, though their warnings about the method hold for the layer too.", "The remaining notes are on the crystal's structure and ground state.", "r²SCAN's large moments can open a gap in a chalcogenide or pnictide of Fe, Co or Ni that is really a metal, as FeSe is, though a real gap may also be over twice as wide.", "r²SCAN+rVV10 can choose the wrong magnetic order, or give one to a crystal that really has none.", "r²SCAN puts the magnetic metals Cr, Fe and Co too low in energy beside many of their compounds, so this crystal's energy above the hull may be too high."], "caution": "Some of these results are doubtful; see the notes after them.", "values": {"exfoliation_energy_meV_per_Å2": 21.8, "exfoliation_energy_meV_per_atom": 65, "layer_band_gap_eV": 0.32, "layer_gap_is_direct": true, "layer_valence_top_at": "Γ", "layer_conduction_bottom_at": "Γ", "layer_band_gap_hse06_eV": 1.08, "layer_ionisation_energy_eV": 5.49, "layer_electron_affinity_eV": 5.18, "layer_magnetic_order": "antiferromagnetic", "layer_thickness_between_outermost_nuclei_Å": 3.07, "layer_strain_when_freed_percent": 0.0, "layer_spacing_in_the_crystal_Å": 5.68, "shortest_contact_between_layers_Å": 3.48}, "structure": {"free_layer": {"layer_group_in_its_standard_setting": "p2_1/m11", "cell": {"a": 3.435, "b": 20.811, "gamma": 90.0}, "columns": ["element", "x", "y", "height_Å", "moment_within_its_sphere_μB"], "atoms": [["Co", 0.75, 0.4833, -0.74, -1.85], ["Co", 0.75, 0.9833, -0.74, 1.85], ["Co", 0.75, 0.2972, -0.245, -1.75], ["Co", 0.75, 0.7972, -0.245, 1.75], ["Co", 0.25, 0.2028, 0.245, 1.75], ["Co", 0.25, 0.7028, 0.245, -1.75], ["Co", 0.25, 0.0167, 0.74, 1.85], ["Co", 0.25, 0.5167, 0.74, -1.85], ["V", 0.75, 0.1049, -0.123, -1.29], ["V", 0.75, 0.6049, -0.123, 1.29], ["V", 0.25, 0.3951, 0.123, 1.29], ["V", 0.25, 0.8951, 0.123, -1.29], ["S", 0.75, 0.3828, -1.536, -0.12], ["S", 0.75, 0.8828, -1.536, 0.12], ["S", 0.25, 0.0478, -1.49, 0.13], ["S", 0.25, 0.5478, -1.49, -0.13], ["S", 0.75, 0.2005, -1.245, 0.05], ["S", 0.75, 0.7005, -1.245, -0.05], ["S", 0.25, 0.2995, 1.245, -0.05], ["S", 0.25, 0.7995, 1.245, 0.05], ["S", 0.75, 0.4522, 1.49, -0.13], ["S", 0.75, 0.9522, 1.49, 0.13], ["S", 0.25, 0.1172, 1.536, 0.12], ["S", 0.25, 0.6172, 1.536, -0.12]], "relaxed_in": "r²SCAN+rVV10"}, "bulk_crystal": {"cell": {"a": 6.545, "b": 3.435, "c": 9.134, "beta": 98.65}, "sites": [["Co", "2e", 0.0592, 0.25, 0.426], ["Co", "2e", 0.6285, 0.25, 0.0797], ["V", "2e", 0.2189, 0.25, 0.705], ["S", "2e", 0.5462, 0.25, 0.8327], ["S", "2e", 0.7261, 0.25, 0.4829], ["S", "2e", 0.9571, 0.25, 0.1797]], "relaxed_in": "r²SCAN+rVV10", "starting_structure": "a guess, made by putting other elements into a known structure and scaling its cell"}}, "ground_state": {"method": "r²SCAN+rVV10", "program": "dft", "energy_above_hull_meV_per_atom": 139, "magnetic_order": "antiferromagnetic"}, "notes_on_the_results": {"notes": ["Where the edges lie is less sure than the gap, since other valleys may come close.", "In HSE06, by the DFT code, at the same positions and without spin–orbit coupling, the layer's gap is 1.08 eV. That is from a start with the d or f orbitals filled another way, which ends 11 meV per atom below the usual start, with no atom moved. The crystal's gap in HSE06 is 0.89 eV.", "The cell given is the layer's magnetic one, with 2 times the area of its chemical cell.", "The remaining notes are on the crystal's structure and ground state.", "Against the structure on which the magnetic orders were first compared, the lowest one's relaxation strains the crystal by up to 1.5% and shifts atoms by up to 0.08 Å."]}, "run_times": {"this_property": ["r²SCAN+rVV10 single point, 12 runs (24 atoms, spin-polarised): from 21 s (18 k-points, cell with vacuum) to 38 s (126 k-points) on 16 vCPUs (AMD EPYC), summing to 5.3 min.", "r²SCAN+rVV10 relaxation in a fixed cell, 3 runs (24 atoms, 18 k-points, spin-polarised, cell with vacuum): from 27 s (5 steps) to 55 s (6 steps) on 16 vCPUs (AMD EPYC), summing to 1.9 min.", "r²SCAN+rVV10 single point with band energies, 2 runs (24 atoms, 18 k-points, spin-polarised, cell with vacuum): 31 s (bands at 12 k-points) and 2.4 min (bands at 59 k-points) on 16 vCPUs (AMD EPYC).", "HSE06 single point with band energies (24 atoms, 5 k-points, bands at 3 k-points, spin-polarised, cell with vacuum): 76 s on 32 vCPUs (AMD EPYC).", "HSE06 single point with band energies (24 atoms, 24 k-points, bands at 8 k-points, spin-polarised): 2.3 min on 16 vCPUs (AMD EPYC).", "PBEsol+U single point, 12 runs (24 atoms, spin-polarised): from 14 s (10 k-points) to 72 s (5 k-points, cell with vacuum) on 4 vCPUs (AMD EPYC), summing to 6.2 min.", "PBEsol+U search for the lowest filling of the orbitals (24 atoms, 5 k-points, spin-polarised, cell with vacuum, light settings): 11 min on 16 vCPUs (AMD EPYC).", "PBEsol+U search for the lowest filling of the orbitals (24 atoms, 10 k-points, spin-polarised, light settings): 13 min on 4 vCPUs (AMD EPYC).", "HSE06 single point with band energies (24 atoms, 5 k-points, bands at 3 k-points, spin-polarised, cell with vacuum): 34 min on 32 vCPUs (AMD EPYC).", "HSE06 single point with band energies, 2 runs (24 atoms, 24 k-points, bands at 8 k-points, spin-polarised): 31 to 47 min each on 16 vCPUs (AMD EPYC).", "Together these used 47 vCPU-hours."]}}